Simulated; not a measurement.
{"formula": "MgZr4In5", "space_group": "P4/mmm", "property": "relaxed structure and formation energy", "method": {"name": "r²SCAN", "program": "dft", "known_error": "On alloys and other crystals with few anions or none in our tests, it missed measured formation enthalpies by 0.05 eV per atom and volumes by 1.5% on average. Its competing phases and elements may have used any of our builds. Put on one zero, their energies agreed within 0.13 meV per atom in nine of ten, but about one magnetic run in fifty ended in another state."}, "notes": ["A learned potential took the relaxation's first steps, and DFT finished it. No distortion of lower symmetry was looked for, except any that an order of spins or orbitals brings, so the crystal may be unstable against one.", "The hull is built from a list of measured and predicted phases of these elements, in the same method. Most of those were relaxed by a learned potential and then loosely by DFT, which in a few left the potential's cell as it was.", "In our tests the cohesive energies of 22 transition metals missed by 0.4 eV per atom on average, and a compound carries its elements' errors in proportion.", "The states at the Fermi level are averaged over about 0.1 eV.", "A label such as Zr1 counts that element's sites, in the structure's order.", "The formation energy is relative to hcp Mg, ω-Zr (lower in r²SCAN than its usual form) and tetragonal In.", "Our list of phases has no other structure of this formula, so none was compared."], "values": {"formation_energy_eV_per_atom": -0.36, "energy_above_hull_meV_per_atom": 50, "cohesive_energy_eV_per_atom": 4.01, "band_gap_eV": 0.0, "states_at_fermi_level_per_eV_per_atom": 0.52, "unenhanced_sommerfeld_coefficient_mJ_per_K2_per_mol_of_atoms": 1.24, "density_g_per_cm3": 7.26, "volume_Å3_per_atom": 22.02, "magnetic_order": "none", "dimensions_of_bonding": 3, "is_polar": false, "nearest_neighbours_Å": {"Zr–In": 3.12, "In–In": 3.15, "Mg–Mg": 3.15}, "neighbours": {"Mg": "4 Mg at 3.15 Å and 8 In at 3.16 Å [cuboctahedron]", "Zr1": "8 In (4 at 3.13 and 4 at 3.15 Å) and 4 Zr at 3.15 Å [cuboctahedron]", "Zr2": "8 In (4 at 3.12 and 4 at 3.15 Å) and 4 Zr at 3.15 Å [cuboctahedron]", "In1": "4 In at 3.15 Å and 8 Zr at 3.15 Å [cuboctahedron]", "In2": "4 In at 3.15 Å, 4 Zr at 3.15 Å and 4 Mg at 3.16 Å [cuboctahedron]", "In3": "8 Zr (4 at 3.12 and 4 at 3.13 Å) and 4 In at 3.15 Å [cuboctahedron]"}, "lowest_mixture_of_other_formulas": [{"formula": "ZrIn", "space_group": "P4/mmm", "share_of_atoms": 0.6, "formation_energy_eV_per_atom": -0.434, "structure_is_from": "the Materials Project"}, {"formula": "MgZrIn2", "space_group": "P4/mmm", "share_of_atoms": 0.4, "formation_energy_eV_per_atom": -0.374, "structure_is_from": "Alexandria"}], "energy_above_that_mixture_meV_per_atom": 50}, "structure": {"cell": {"a": 3.15, "c": 22.187}, "sites": [["Mg", "1a", 0, 0, 0], ["Zr", "2g", 0, 0, 0.2016], ["Zr", "2g", 0, 0, 0.3996], ["In", "1d", 0.5, 0.5, 0.5], ["In", "2h", 0.5, 0.5, 0.1009], ["In", "2h", 0.5, 0.5, 0.3008]], "relaxed_in": "r²SCAN", "before_relaxation": {"source": "a calculated one from the Alexandria database", "space_group": "P4/mmm", "cell": {"a": 3.159, "c": 22.359}, "sites": [["Mg", "1a", 0, 0, 0], ["Zr", "2g", 0, 0, 0.2033], ["Zr", "2g", 0, 0, 0.4], ["In", "1d", 0.5, 0.5, 0.5], ["In", "2h", 0.5, 0.5, 0.1014], ["In", "2h", 0.5, 0.5, 0.3018]]}}, "notes_on_the_results": {"notes": ["No lower state came from starting with parallel or opposed spins. The first, coarse run had moments, which died in the relaxation."]}, "run_times": {"relaxation_and_ground_state": ["The learned potential PET-MAD, first guess at the structure, which DFT may not use (10 atoms): 10 s on 4 vCPUs (AMD EPYC).", "r²SCAN single point, 11 runs: from 9 s to 24 s (both of those: 10 atoms, 144 k-points, spin-polarised, light settings) on 4 vCPUs (AMD EPYC), summing to 2.8 min.", "r²SCAN single point (20 atoms, 81 k-points, spin-polarised, light settings): 7 s on 16 vCPUs (AMD EPYC).", "r²SCAN relaxation, 2 runs (10 atoms, 162 k-points, spin-polarised, 5 steps): 11 to 15 s each on 16 vCPUs (AMD EPYC).", "r²SCAN single point with band energies (10 atoms, 196 k-points, bands at 120 k-points): 7 s on 16 vCPUs (AMD EPYC).", "Together these used 23 vCPU-minutes."]}}